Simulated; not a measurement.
{"subject": "Diffusion of Sc along the Σ7 (21-30)[0001] symmetric tilt boundary of Ru (hcp)", "series": ["Solutes and the host's own atoms diffusing along the Σ7 (21-30)[0001] symmetric tilt boundary of Ru (hcp), in which the moving element changes", "Diffusion of Sc along grain boundaries of Ru (hcp), in which the boundary changes", "Diffusion of Sc along the Σ7 (21-30)[0001] symmetric tilt boundary of metals, in which the host changes"], "method": "Plane-wave PAW r²SCAN, at a cutoff of 450 eV, with no spin–orbit coupling, zero-point energy, tunnelling or entropy. The periodic cell has 108 sites and one defect, 8.3 Å from its images. Its size is fixed, as are the atoms at its second boundary, 12.2 Å away. The perfect crystal's cell has 96 sites, and meshes that are about as dense. A learned potential proposed the defect's forms and the hops between them, some of several atoms at once, within about 4.5 Å of the boundary. An optimiser of ours then relaxed on r²SCAN's forces the forms that might be lowest, and the forms and saddles of the lowest routes, aiming at 0.03 eV/Å, on 6 k-points and with a Gaussian smearing of 0.25 eV. Those runs had no spin. It passed by those of the host's hops that the potential, corrected by the case's DFT results, put about 0.3 eV or more under their route's top. For some lesser hop it found only a path that stays under the route's top, and no saddle. Hops in which atoms pass from site to site in a ring round the cell were left out. Each relaxed hop was traced from end to end, in steps that move no atom by more than about 1 Å, so a short one may have no points but its ends and its top. No frequencies were calculated. Each energy is a single point on 39 k-points, with a search for lower electronic states, extrapolated from a smearing of 0.15 eV. There the program solves a few k-points and interpolates to the rest, and the search's trials take a coarser mesh. The other methods are such single points on r²SCAN's deciding structures, on 39 k-points, scaled to their own volume of Ru: PBEsol (360 eV, lengths × 0.9954) and RPBE (360 eV, lengths × 1.0116). Lengths, charges and moments are r²SCAN's. A route is a chain of hops that carries Sc on without end, at least partly along the named direction, and its migration barrier is its highest point over that defect's lowest form. A guest and its vacancy or extra atom travel together, within about half the cell's width, so routes on which they part are left out. Each activation energy counts from the lowest state in its own cell, so where the boundary binds the mover it can have a higher one than the crystal and still carry more. An activation energy adds the cost of forming that defect from the lowest state of Sc in the same cell, with the host's atoms taken from or given to the perfect crystal.", "known_errors": "In random cases without a gap, a second search, twice as hard and on another potential, changed the easiest direction's value by 0.03 eV on average (2% of the mean value), and by over 0.1 eV in 4 of 32, and the other direction's by 0.02 eV on average (1% of the mean value), and by over 0.1 eV in 3 of 32. In tests, mostly of metals' grain boundaries, a new search in a cell of about twice the area changed the easiest direction's value by 0.15 eV on average (8% of the mean value), and by over 0.1 eV in 7 of 12, and the other direction's by 0.13 eV on average (6% of the mean value), and by over 0.1 eV in 3 of 11. One ordered boundary or interface at 0 K isn't a real one, which is more disordered and has many routes.", "lab_check": "This sort missed its lab check, of activation energies in metals. Differences between guests in one metal were off by 0.41 eV, or 148% of their measured size. Differences between metals' self-diffusion were off by 0.50 eV, or 54% of their measured size. Most guests' measurements are of the triple product, which includes segregation, and were compared with the route's top over the guest in the perfect crystal. The median of three of our higher-energy boundaries stood for a polycrystal. Each was taken in its easiest direction, though a real polycrystal needs the harder ones too.", "clean_boundary": {"method": "r²SCAN", "crystal": "hcp", "sigma": 7, "disorientation_deg": 21.79, "energy_J_m2": 1.841, "excess_volume_A": 0.29, "work_of_separation_J_m2": 5.22, "roomiest_hole_radius_A": 2.02, "roomiest_hole_radius_in_the_bulk_A": 1.89, "repeat_in_coincidence_cells": 1, "found_by": "A search of 1,330 trials on interatomic potentials, ranked by the learned PET-MAD, varied the grains' slide, the boundary's number of atoms and its repeat, at the crystal's composition. r²SCAN relaxed the lowest candidates, and this is the lowest of those that ended soundly, or the simplest that ties with it."}, "doubts": ["Some of these results are doubtful; see the notes after them."], "in_the_perfect_crystal": [{"defect": "Sc on a site", "searched": {"PET-MAD": {"starts": 5, "forms": 1}, "r²SCAN": {"forms": 1}}, "forms": [{"form": "A", "Sc": {"neighbours_A": {"Ru": [2.7, 2.7, 2.7, 2.7, 2.7, 2.7, 2.75, 2.75, 2.75, 2.76, 2.76, 2.76]}, "next_atom_beyond_those_A": 3.77, "Voronoi_volume_A3": 14.4, "from_the_nearest_Ru_site_A": 0.0, "Bader_charge_e": 1.5}, "over_the_lowest_form_eV": {"r²SCAN": 0.0}}], "lowest_form_over_the_lowest_state_of_Sc_here_eV": {"r²SCAN": 0.0, "PBEsol": 0.0, "RPBE": 0.0}}, {"defect": "Sc in place of Ru, with one Ru vacancy", "searched": {"PET-MAD": {"starts": 40, "forms": 8, "paths": 32}, "r²SCAN": {"forms": 4, "paths": 3}}, "forms": [{"form": "A", "Sc": {"neighbours_A": {"Ru": [2.63, 2.63, 2.65, 2.66, 2.76, 2.76, 2.79, 2.88, 2.88, 2.88, 2.88]}, "next_atom_beyond_those_A": 3.57, "Voronoi_volume_A3": 16.3, "from_the_nearest_Ru_site_A": 0.28, "Bader_charge_e": 1.52}, "emptiest_Ru_site_before_it_was_emptied": {"neighbours_A": {"Ru": [2.64, 2.64, 2.64, 2.64, 2.64, 2.64, 2.7, 2.7, 2.7, 2.7, 2.7, 2.7]}, "next_atom_beyond_those_A": 3.78, "Voronoi_volume_A3": 13.5}, "nearest_atom_to_that_site_now_A": 2.37, "Sc_to_that_A": 2.37, "over_the_lowest_form_eV": {"r²SCAN": 0.0}}, {"form": "B", "Sc": {"neighbours_A": {"Ru": [2.64, 2.64, 2.67, 2.7, 2.71, 2.71, 2.8, 2.8, 2.85, 2.86, 2.99]}, "next_atom_beyond_those_A": 3.56, "Voronoi_volume_A3": 16.1, "from_the_nearest_Ru_site_A": 0.25, "Bader_charge_e": 1.51}, "emptiest_Ru_site_before_it_was_emptied": {"neighbours_A": {"Ru": [2.64, 2.64, 2.64, 2.64, 2.64, 2.64, 2.7, 2.7, 2.7, 2.7, 2.7, 2.7]}, "next_atom_beyond_those_A": 3.78, "Voronoi_volume_A3": 13.5}, "nearest_atom_to_that_site_now_A": 2.46, "Sc_to_that_A": 2.46, "over_the_lowest_form_eV": {"r²SCAN": 0.09}}, {"form": "C", "Sc": {"neighbours_A": {"Ru": [2.7, 2.7, 2.7, 2.7, 2.71, 2.71, 2.75, 2.75, 2.76, 2.76, 2.76, 2.76]}, "next_atom_beyond_those_A": 3.77, "Voronoi_volume_A3": 14.4, "from_the_nearest_Ru_site_A": 0.01, "Bader_charge_e": 1.5}, "emptiest_Ru_site_before_it_was_emptied": {"neighbours_A": {"Ru": [2.64, 2.64, 2.64, 2.64, 2.64, 2.64, 2.7, 2.7, 2.7, 2.7, 2.7, 2.7]}, "next_atom_beyond_those_A": 3.78, "Voronoi_volume_A3": 13.5}, "nearest_atom_to_that_site_now_A": 2.61, "Sc_to_that_A": 4.67, "over_the_lowest_form_eV": {"r²SCAN": 0.32}}], "lowest_form_over_the_lowest_state_of_Sc_here_eV": {"r²SCAN": 2.48, "PBEsol": 2.67, "RPBE": 2.31}, "main_hops": [{"hop": 1, "between_forms": ["B", "B"], "atoms_that_move_A": [["Sc", 2.21]], "Sc_at_the_top": {"neighbours_A": {"Ru": [2.45, 2.49, 2.49, 2.55, 2.93, 2.93, 2.93, 2.93]}, "next_atom_beyond_those_A": 3.5, "Voronoi_volume_A3": 17.6, "Bader_charge_e": 1.49}, "top_over_its_two_ends_eV": {"r²SCAN": [0.63, 0.63]}, "top_over_the_lowest_form_eV": {"r²SCAN": 0.72}}, {"hop": 2, "between_forms": ["B", "one that isn't listed"], "atoms_that_move_A": [["Ru", 2.63]], "Ru_at_the_top": {"neighbours_A": {"Ru": [2.39, 2.45, 2.45, 2.56, 2.8, 2.8, 2.9, 2.9]}, "next_atom_beyond_those_A": 3.31, "Voronoi_volume_A3": 16.8, "Bader_charge_e": 0.03}, "top_over_the_lowest_form_eV": {"r²SCAN": 2.26}}, {"hop": 3, "between_forms": ["B", "C"], "atoms_that_move_A": [["Ru", 2.61]], "Ru_at_the_top": {"neighbours_A": {"Ru": [2.4, 2.44, 2.44, 2.55, 2.81, 2.81, 2.83, 2.83]}, "next_atom_beyond_those_A": 3.44, "Voronoi_volume_A3": 16.7, "Bader_charge_e": 0.04}, "top_over_its_two_ends_eV": {"r²SCAN": [2.24, 2.01]}, "top_over_the_lowest_form_eV": {"r²SCAN": 2.33}}], "lowest_route_in_any_direction": {"hops_in_a_repeat": 6, "repeat_A": 2.7, "highest_hop": 3, "migration_barrier_eV": {"r²SCAN": 2.33, "PBEsol": 2.4, "RPBE": 2.15}}}, {"defect": "Sc as an interstitial, or on a site beside an interstitial Ru atom", "not_calculated": "The learned potential put this defect's forms, and any routes that it found, over 1 eV above another's."}], "at_the_boundary": [{"defect": "Sc on a site", "searched": {"PET-MAD": {"starts": 35, "forms": 19}, "r²SCAN": {"forms": 1}}, "forms": [{"form": "A", "Sc": {"height_A": 0.66, "neighbours_A": {"Ru": [2.73, 2.76, 2.77, 2.89, 2.89, 2.92, 2.92, 2.97, 2.97, 3.01, 3.01, 3.26, 3.34, 3.4, 3.49, 3.5, 3.5]}, "next_atom_beyond_those_A": 4.28, "Voronoi_volume_A3": 17.6, "from_the_nearest_Ru_site_A": 0.35, "Bader_charge_e": 1.6}, "over_the_lowest_form_eV": {"r²SCAN": 0.0}}], "lowest_form_over_the_lowest_state_of_Sc_here_eV": {"r²SCAN": 0.0, "PBEsol": 0.0, "RPBE": 0.0}}, {"defect": "Sc in place of Ru, with one Ru vacancy", "searched": {"PET-MAD": {"starts": 292, "forms": 243, "paths": 446}, "r²SCAN": {"forms": 13, "paths": 9}}, "forms": [{"form": "A", "Sc": {"height_A": 0.72, "neighbours_A": {"Ru": [2.82, 2.86, 2.86, 2.9, 2.9, 2.92, 2.92, 2.94, 3.08, 3.11, 3.28, 3.35, 3.51, 3.51]}, "next_atom_beyond_those_A": 3.71, "Voronoi_volume_A3": 19.2, "from_the_nearest_Ru_site_A": 0.64, "Bader_charge_e": 1.61}, "emptiest_Ru_site_before_it_was_emptied": {"height_A": 0.61, "neighbours_A": {"Ru": [2.38, 2.41, 2.55, 2.62, 2.62, 2.65, 2.65, 2.69, 2.91, 3.07, 3.07]}, "next_atom_beyond_those_A": 3.51, "Voronoi_volume_A3": 14.0}, "nearest_atom_to_that_site_now_A": 1.82, "Sc_to_that_A": 1.82, "over_the_lowest_form_eV": {"r²SCAN": 0.0}}, {"form": "B", "Sc": {"height_A": 0.76, "neighbours_A": {"Ru": [2.48, 2.66, 2.67, 2.74, 2.84, 2.89, 2.89, 2.89, 2.89, 3.08, 3.09, 3.11, 3.32]}, "next_atom_beyond_those_A": 3.95, "Voronoi_volume_A3": 16.0, "from_the_nearest_Ru_site_A": 0.3, "Bader_charge_e": 1.5}, "emptiest_Ru_site_before_it_was_emptied": {"height_A": 0.61, "neighbours_A": {"Ru": [2.38, 2.41, 2.55, 2.62, 2.62, 2.65, 2.65, 2.69, 2.91, 3.07, 3.07]}, "next_atom_beyond_those_A": 3.51, "Voronoi_volume_A3": 14.0}, "nearest_atom_to_that_site_now_A": 2.12, "Sc_to_that_A": 4.84, "over_the_lowest_form_eV": {"r²SCAN": 1.07}}, {"form": "C", "Sc": {"height_A": 2.25, "neighbours_A": {"Ru": [2.7, 2.7, 2.73, 2.73, 2.83, 2.88, 2.95, 2.95, 3.06, 3.06, 3.1, 3.17, 3.22]}, "next_atom_beyond_those_A": 3.6, "Voronoi_volume_A3": 17.7, "from_the_nearest_Ru_site_A": 0.56, "Bader_charge_e": 1.57}, "emptiest_Ru_site_before_it_was_emptied": {"height_A": 1.97, "neighbours_A": {"Ru": [2.56, 2.6, 2.62, 2.62, 2.63, 2.63, 2.63, 2.65, 2.65, 2.65, 2.9]}, "next_atom_beyond_those_A": 3.69, "Voronoi_volume_A3": 13.7}, "nearest_atom_to_that_site_now_A": 2.19, "Sc_to_that_A": 2.19, "over_the_lowest_form_eV": {"r²SCAN": 1.35}}, {"form": "D", "Sc": {"height_A": 0.77, "neighbours_A": {"Ru": [2.66, 2.68, 2.69, 2.79, 2.79, 2.82, 2.82, 2.85, 2.91, 2.91, 2.92, 3.1]}, "next_atom_beyond_those_A": 3.72, "Voronoi_volume_A3": 15.9, "from_the_nearest_Ru_site_A": 0.27, "Bader_charge_e": 1.52}, "emptiest_Ru_site_before_it_was_emptied": {"height_A": 0.61, "neighbours_A": {"Ru": [2.38, 2.41, 2.55, 2.62, 2.62, 2.65, 2.65, 2.69, 2.91, 3.07, 3.07]}, "next_atom_beyond_those_A": 3.51, "Voronoi_volume_A3": 14.0}, "nearest_atom_to_that_site_now_A": 1.95, "Sc_to_that_A": 4.12, "over_the_lowest_form_eV": {"r²SCAN": 1.45}}, {"form": "E", "Sc": {"height_A": 1.69, "neighbours_A": {"Ru": [2.42, 2.54, 2.66, 2.66, 2.82, 2.86, 2.91, 2.95, 3.03, 3.04]}, "next_atom_beyond_those_A": 3.36, "Voronoi_volume_A3": 16.7, "from_the_nearest_Ru_site_A": 0.45, "Bader_charge_e": 1.49}, "emptiest_Ru_site_before_it_was_emptied": {"height_A": 0.61, "neighbours_A": {"Ru": [2.38, 2.41, 2.55, 2.62, 2.62, 2.65, 2.65, 2.69, 2.91, 3.07, 3.07]}, "next_atom_beyond_those_A": 3.51, "Voronoi_volume_A3": 14.0}, "nearest_atom_to_that_site_now_A": 2.11, "Sc_to_that_A": 2.17, "over_the_lowest_form_eV": {"r²SCAN": 1.5}}, {"form": "F", "Sc": {"height_A": 1.95, "neighbours_A": {"Ru": [2.52, 2.58, 2.62, 2.69, 2.73, 2.77, 2.83, 2.88, 2.91, 2.92]}, "next_atom_beyond_those_A": 3.5, "Voronoi_volume_A3": 16.8, "from_the_nearest_Ru_site_A": 0.29, "Bader_charge_e": 1.5}, "emptiest_Ru_site_before_it_was_emptied": {"height_A": 2.08, "neighbours_A": {"Ru": [2.64, 2.64, 2.65, 2.65, 2.67, 2.69, 2.71, 2.71, 2.71, 2.74, 2.77, 2.79]}, "next_atom_beyond_those_A": 3.6, "Voronoi_volume_A3": 13.9}, "nearest_atom_to_that_site_now_A": 2.37, "Sc_to_that_A": 2.37, "over_the_lowest_form_eV": {"r²SCAN": 2.76}}], "main_hops": [{"hop": 1, "between_forms": ["D", "B"], "atoms_that_move_A": [["Ru", 2.67], ["Sc", 2.38], ["Ru", 2.28], ["Ru", 2.11]], "Sc_at_the_top": {"height_A": 0.77, "neighbours_A": {"Ru": [2.53, 2.62, 2.75, 2.78, 2.83, 2.94, 2.97, 3.1, 3.13, 3.17]}, "next_atom_beyond_those_A": 3.22, "Voronoi_volume_A3": 17.6, "Bader_charge_e": 1.52}, "top_over_its_two_ends_eV": {"r²SCAN": [1.18, 1.57]}, "top_over_the_lowest_form_eV": {"r²SCAN": 2.63}}, {"hop": 2, "between_forms": ["E", "C"], "atoms_that_move_A": [["Ru", 2.8], ["Ru", 2.21], ["Sc", 2.13]], "Sc_at_the_top": {"height_A": 1.96, "neighbours_A": {"Ru": [2.52, 2.65, 2.66, 2.68, 2.71, 2.8, 2.85, 2.85, 2.9, 2.94, 3.21]}, "next_atom_beyond_those_A": 3.6, "Voronoi_volume_A3": 16.0, "Bader_charge_e": 1.49}, "top_over_its_two_ends_eV": {"r²SCAN": [2.21, 2.37]}, "top_over_the_lowest_form_eV": {"r²SCAN": 3.71}}, {"hop": 3, "between_forms": ["F", "E"], "atoms_that_move_A": [["Ru", 2.86]], "Ru_at_the_top": {"height_A": 1.04, "neighbours_A": {"Ru": [2.42, 2.45, 2.55, 2.57, 2.71, 2.77], "Sc": [2.49]}, "next_atom_beyond_those_A": 3.14, "Voronoi_volume_A3": 16.4, "Bader_charge_e": -0.17}, "top_over_its_two_ends_eV": {"r²SCAN": [0.96, 2.22]}, "top_over_the_lowest_form_eV": {"r²SCAN": 3.72}}], "lowest_route_along_[0001]": {"hops_in_a_repeat": 6, "repeat_A": {"[0001]": 4.26, "[4-510]": 0.0}, "highest_hop": 1, "migration_barrier_eV": {"r²SCAN": 2.63, "PBEsol": 2.79, "RPBE": 2.48}}, "lowest_route_along_[4-510]": {"hops_in_a_repeat": 15, "repeat_A": {"[0001]": 4.26, "[4-510]": 7.15}, "highest_hop": 3, "migration_barrier_eV": {"r²SCAN": 3.72, "PBEsol": 3.9, "RPBE": 3.5}}}, {"defect": "Sc as an interstitial, or on a site beside an interstitial Ru atom", "searched": {"PET-MAD": {"starts": 207, "forms": 125, "paths": 1632}, "r²SCAN": {"forms": 29, "paths": 22, "further_tops_looked_at": 35}}, "forms": [{"form": "A", "Sc": {"height_A": 0.59, "neighbours_A": {"Ru": [2.77, 2.83, 2.85, 2.95, 2.95, 2.95, 2.95, 3.0, 3.0, 3.01, 3.01, 3.14, 3.14, 3.44, 3.45, 3.5, 3.51, 3.51, 3.55]}, "next_atom_beyond_those_A": 4.5, "Voronoi_volume_A3": 18.1, "from_the_nearest_Ru_site_A": 0.43, "Bader_charge_e": 1.62}, "Ru_atom_farthest_off_a_site": {"height_A": 0.59, "neighbours_A": {"Ru": [2.25, 2.38, 2.38, 2.51, 2.52]}, "next_atom_beyond_those_A": 2.85, "Voronoi_volume_A3": 14.2, "from_the_nearest_Ru_site_A": 1.23}, "Sc_to_that_A": 3.14, "host_atoms_well_off_their_sites": 2, "over_the_lowest_form_eV": {"r²SCAN": 0.0}}, {"form": "B", "Sc": {"height_A": 0.59, "neighbours_A": {"Ru": [2.76, 2.8, 2.82, 2.97, 2.97, 2.98, 2.98, 3.0, 3.0, 3.02, 3.02, 3.39, 3.4, 3.43, 3.47, 3.47, 3.48]}, "next_atom_beyond_those_A": 4.4, "Voronoi_volume_A3": 18.5, "from_the_nearest_Ru_site_A": 0.42, "Bader_charge_e": 1.62}, "Ru_atom_farthest_off_a_site": {"height_A": 0.49, "neighbours_A": {"Ru": [2.14, 2.49, 2.54, 2.54, 2.59, 2.59, 2.61, 2.62, 2.7]}, "next_atom_beyond_those_A": 3.46, "Voronoi_volume_A3": 13.3, "from_the_nearest_Ru_site_A": 1.48}, "Sc_to_that_A": 4.4, "host_atoms_well_off_their_sites": 1, "over_the_lowest_form_eV": {"r²SCAN": 0.06}}, {"form": "C", "Sc": {"height_A": 2.01, "neighbours_A": {"Ru": [2.58, 2.6, 2.64, 2.68, 2.83, 2.84, 2.92, 2.99, 3.07, 3.14, 3.17]}, "next_atom_beyond_those_A": 3.31, "Voronoi_volume_A3": 16.9, "from_the_nearest_Ru_site_A": 0.4, "Bader_charge_e": 1.52}, "Ru_atom_farthest_off_a_site": {"height_A": 0.46, "neighbours_A": {"Ru": [2.17, 2.5, 2.54, 2.57, 2.58, 2.6, 2.62, 2.68, 2.72]}, "next_atom_beyond_those_A": 3.46, "Voronoi_volume_A3": 13.6, "from_the_nearest_Ru_site_A": 1.45}, "Sc_to_that_A": 3.46, "host_atoms_well_off_their_sites": 2, "over_the_lowest_form_eV": {"r²SCAN": 1.55}}, {"form": "D", "Sc": {"height_A": 0.59, "neighbours_A": {"Ru": [2.44, 2.56, 2.62, 2.64, 2.71, 2.76, 2.77, 2.81, 2.87, 3.01, 3.04]}, "next_atom_beyond_those_A": 3.33, "Voronoi_volume_A3": 15.2, "from_the_nearest_Ru_site_A": 0.13, "Bader_charge_e": 1.46}, "Ru_atom_farthest_off_a_site": {"height_A": 0.49, "neighbours_A": {"Ru": [2.16, 2.45, 2.47, 2.55, 2.59, 2.59, 2.65, 2.77], "Sc": [2.76]}, "next_atom_beyond_those_A": 3.38, "Voronoi_volume_A3": 13.5, "from_the_nearest_Ru_site_A": 1.5}, "Sc_to_that_A": 2.76, "host_atoms_well_off_their_sites": 1, "over_the_lowest_form_eV": {"r²SCAN": 2.15}}, {"form": "E", "Sc": {"height_A": 1.56, "neighbours_A": {"Ru": [2.18, 2.52, 2.54, 2.58, 2.6, 2.78, 2.79, 2.8, 2.97]}, "next_atom_beyond_those_A": 3.28, "Voronoi_volume_A3": 14.7, "from_the_nearest_Ru_site_A": 0.6, "Bader_charge_e": 1.33}, "Ru_atom_farthest_off_a_site": {"height_A": 0.56, "neighbours_A": {"Sc": [2.18], "Ru": [2.42, 2.5, 2.57, 2.57, 2.58, 2.58, 2.59, 2.63]}, "next_atom_beyond_those_A": 3.41, "Voronoi_volume_A3": 12.7, "from_the_nearest_Ru_site_A": 1.58}, "Sc_to_that_A": 2.18, "host_atoms_well_off_their_sites": 1, "over_the_lowest_form_eV": {"r²SCAN": 2.48}}, {"form": "F", "Sc": {"height_A": 2.13, "neighbours_A": {"Ru": [2.51, 2.61, 2.61, 2.72, 2.78, 2.79, 2.81, 2.83, 2.88, 2.92, 2.93]}, "next_atom_beyond_those_A": 3.39, "Voronoi_volume_A3": 16.0, "from_the_nearest_Ru_site_A": 0.25, "Bader_charge_e": 1.5}, "Ru_atom_farthest_off_a_site": {"height_A": 0.76, "neighbours_A": {"Ru": [2.26, 2.41, 2.48, 2.49, 2.53, 2.63, 2.63, 2.85]}, "next_atom_beyond_those_A": 3.27, "Voronoi_volume_A3": 14.5, "from_the_nearest_Ru_site_A": 1.84}, "Sc_to_that_A": 3.9, "host_atoms_well_off_their_sites": 2, "over_the_lowest_form_eV": {"r²SCAN": 4.11}}, {"form": "G", "Sc": {"height_A": 0.72, "neighbours_A": {"Ru": [2.56, 2.59, 2.59, 2.6, 2.64, 2.72, 2.76, 2.85, 2.86, 2.91]}, "next_atom_beyond_those_A": 3.37, "Voronoi_volume_A3": 15.8, "from_the_nearest_Ru_site_A": 0.27, "Bader_charge_e": 1.46}, "Ru_atom_farthest_off_a_site": {"height_A": 0.59, "neighbours_A": {"Ru": [2.18, 2.44, 2.47, 2.52, 2.67, 2.67, 2.78], "Sc": [2.6]}, "next_atom_beyond_those_A": 3.4, "Voronoi_volume_A3": 14.6, "from_the_nearest_Ru_site_A": 1.6}, "Sc_to_that_A": 2.6, "host_atoms_well_off_their_sites": 2, "over_the_lowest_form_eV": {"r²SCAN": 4.59}}, {"form": "H", "Sc": {"height_A": 2.11, "neighbours_A": {"Ru": [2.47, 2.52, 2.63, 2.65, 2.73, 2.75, 2.77, 2.78, 2.93, 3.04, 3.09]}, "next_atom_beyond_those_A": 3.35, "Voronoi_volume_A3": 16.1, "from_the_nearest_Ru_site_A": 0.51, "Bader_charge_e": 1.47}, "Ru_atom_farthest_off_a_site": {"height_A": 0.57, "neighbours_A": {"Ru": [2.17, 2.47, 2.56, 2.57, 2.58, 2.65, 2.69, 2.7], "Sc": [2.77]}, "next_atom_beyond_those_A": 3.47, "Voronoi_volume_A3": 13.7, "from_the_nearest_Ru_site_A": 1.59}, "Sc_to_that_A": 2.77, "host_atoms_well_off_their_sites": 2, "over_the_lowest_form_eV": {"r²SCAN": 4.85}}], "main_hops": [{"hop": 1, "between_forms": ["E", "C"], "atoms_that_move_A": [["Ru", 2.55], ["Sc", 2.1], ["Ru", 1.51]], "Sc_at_the_top": {"height_A": 1.61, "neighbours_A": {"Ru": [2.29, 2.45, 2.52, 2.52, 2.61]}, "next_atom_beyond_those_A": 2.89, "Voronoi_volume_A3": 15.0, "Bader_charge_e": 1.36}, "top_over_its_two_ends_eV": {"r²SCAN": [0.6, 1.53]}, "top_over_the_lowest_form_eV": {"r²SCAN": 3.09}}, {"hop": 2, "between_forms": ["H", "one that isn't listed"], "atoms_that_move_A": [["Ru", 2.55], ["Ru", 2.45]], "Ru_at_the_top": {"height_A": 1.41, "neighbours_A": {"Ru": [2.56, 2.58, 2.59, 2.63, 2.64, 2.65, 2.66, 2.76, 2.76, 2.79]}, "next_atom_beyond_those_A": 3.66, "Voronoi_volume_A3": 15.8, "Bader_charge_e": -0.01}, "top": "Its higher end, as no barrier was found between the two.", "top_over_the_lowest_form_eV": {"r²SCAN": 4.85}}, {"hop": 3, "between_forms": ["F", "H"], "atoms_that_move_A": [["Sc", 1.93]], "Sc_at_the_top": {"height_A": 2.09, "neighbours_A": {"Ru": [2.43, 2.47, 2.59, 2.6, 2.77, 2.83, 2.89, 2.91]}, "next_atom_beyond_those_A": 3.14, "Voronoi_volume_A3": 16.8, "Bader_charge_e": 1.47}, "top_over_its_two_ends_eV": {"r²SCAN": [0.76, 0.02]}, "top_over_the_lowest_form_eV": {"r²SCAN": 4.86}}, {"hop": 4, "between_forms": ["D", "G"], "atoms_that_move_A": [["Ru", 2.52]], "Ru_at_the_top": {"height_A": 1.13, "neighbours_A": {"Ru": [2.33, 2.42, 2.46, 2.56, 2.69, 2.82, 2.91, 2.91], "Sc": [2.45]}, "next_atom_beyond_those_A": 3.31, "Voronoi_volume_A3": 14.9, "Bader_charge_e": -0.2}, "top_over_its_two_ends_eV": {"r²SCAN": [2.81, 0.37]}, "top_over_the_lowest_form_eV": {"r²SCAN": 4.96}}], "lowest_route_along_[0001]": {"hops_in_a_repeat": 3, "repeat_A": {"[0001]": 4.26, "[4-510]": 0.0}, "highest_hop": 1, "migration_barrier_eV": {"r²SCAN": 3.09, "PBEsol": 3.02, "RPBE": 2.95}}, "lowest_route_along_[4-510]": {"hops_in_a_repeat": 16, "repeat_A": {"[0001]": 0.0, "[4-510]": 7.15}, "highest_hop": 4, "migration_barrier_eV": {"r²SCAN": 4.96, "PBEsol": 5.08, "RPBE": 4.72}}}], "result": {"in the perfect crystal": {"carried_in_r²SCAN_by": "Sc in place of Ru, with one Ru vacancy", "activation_energy_eV": {"r²SCAN": 4.81, "PBEsol": 5.08, "RPBE": 4.46}}, "along [0001]": {"carried_in_r²SCAN_by": "Sc in place of Ru, with one Ru vacancy", "activation_energy_eV": {"r²SCAN": 3.83, "PBEsol": 4.04, "RPBE": 3.6}}, "along [4-510]": {"carried_in_r²SCAN_by": "Sc in place of Ru, with one Ru vacancy", "activation_energy_eV": {"r²SCAN": 4.92, "PBEsol": 5.15, "RPBE": 4.63}}, "segregation_energy_eV_negative_if_bound": {"r²SCAN": -2.06, "PBEsol": -2.11, "RPBE": -1.97}, "easiest_top_over_the_lowest_state_in_the_perfect_crystal_eV": {"r²SCAN": 1.77, "PBEsol": 1.93, "RPBE": 1.64}, "easiest_direction_less_the_perfect_crystal_eV": {"r²SCAN": -0.98, "PBEsol": -1.04, "RPBE": -0.86}, "agreement": "The methods agree on the sign. In r²SCAN, PBEsol and RPBE the activation energy is lower along the boundary. They span 0.18 eV, or 17% of the largest.", "with_the_segregation_energy_counted": {"about": "That difference plus the segregation energy is the change in the activation energy of the flux of Sc, while it's dilute and in equilibrium with the perfect crystal. A strongly bound one soon fills its sites, and then gains less.", "easiest_direction_less_the_perfect_crystal_eV": {"r²SCAN": -3.04, "PBEsol": -3.14, "RPBE": -2.83}, "agreement": "The methods agree on the sign. In r²SCAN, PBEsol and RPBE that flux has a lower activation energy along the boundary. They span 0.31 eV, or 10% of the largest."}, "log10_rates": {"about": "The common logarithm of (kT/h) exp(−E/kT), per second, with that activation energy as E. The prefactor is assumed, and entropies and correlation are left out, so it may be off by a few powers of ten.", "at_100_C": {"easiest direction": {"r²SCAN": -38.8, "PBEsol": -41.7, "RPBE": -35.7, "spread": 6.0}, "perfect crystal": {"r²SCAN": -52.1, "PBEsol": -55.7, "RPBE": -47.3, "spread": 8.4}}, "at_400_C": {"easiest direction": {"r²SCAN": -15.5, "PBEsol": -17.1, "RPBE": -13.8, "spread": 3.3}, "perfect crystal": {"r²SCAN": -22.9, "PBEsol": -24.9, "RPBE": -20.2, "spread": 4.7}}}}, "structures": {"of": "Sc in place of Ru, with one Ru vacancy, at the boundary, relaxed in r²SCAN", "cell_A": [[4.2623, 7.1544, 0.0], [-4.2623, 7.1544, 0.0], [0.0, 0.0, 24.4834]], "boundary_at_z_A": 12.24, "symbols": "Ru Ru Ru Ru Ru Ru Ru Ru Ru Ru Ru Ru Ru Ru Ru Ru Ru Ru Ru Ru Ru Ru Ru Ru Ru Ru Ru Ru Ru Ru Ru Ru Ru Ru Ru Ru Ru Ru Ru Ru Ru Ru Ru Ru Ru Ru Ru Ru Ru Ru Ru Ru Ru Ru Ru Ru Ru Ru Ru Ru Ru Ru Ru Ru Ru Ru Ru Ru Ru Ru Ru Ru Ru Ru Ru Ru Ru Ru Ru Ru Ru Ru Ru Ru Ru Ru Ru Ru Ru Ru Ru Ru Ru Ru Ru Ru Ru Ru Ru Ru Ru Ru Ru Ru Ru Ru Sc", "lowest_form_A": [[1.07, 2.71, 0.56], [3.2, 4.31, 0.59], [1.07, 0.13, 0.99], [3.2, 1.68, 1.77], [1.07, 2.33, 22.51], [3.2, 6.45, 23.43], [1.07, 4.99, 23.68], [3.2, 1.66, 23.88], [1.07, 9.87, 0.56], [3.2, 11.46, 0.59], [1.07, 7.28, 0.99], [3.2, 8.84, 1.77], [1.07, 9.48, 22.51], [3.2, 13.6, 23.43], [1.07, 12.14, 23.68], [3.2, 8.81, 23.88], [1.07, 4.8, 2.08], [3.2, 6.29, 2.35], [1.07, 2.22, 3.14], [3.2, 3.77, 3.31], [1.07, 6.83, 3.85], [3.2, 1.19, 4.3], [1.07, 4.27, 4.79], [3.19, 5.81, 5.06], [1.07, 1.7, 5.76], [3.2, 3.23, 6.0], [1.07, 6.31, 6.57], [3.19, 0.68, 6.94], [1.07, 3.75, 7.47], [3.2, 5.28, 7.68], [1.07, 1.23, 8.44], [3.2, 2.73, 8.71], [1.07, 5.78, 9.16], [3.17, 0.16, 9.59], [1.07, 3.21, 10.18], [3.19, 4.79, 10.31], [1.07, 0.75, 11.27], [3.2, 2.16, 11.45], [3.18, 4.51, 12.74], [1.06, 2.91, 12.83], [3.31, 7.07, 13.28], [1.07, 5.51, 13.84], [3.2, 2.4, 14.28], [1.07, 0.93, 14.59], [3.19, 4.96, 15.34], [1.07, 3.43, 15.52], [3.2, 0.35, 16.05], [1.07, 5.98, 16.42], [3.2, 2.9, 17.01], [1.07, 1.36, 17.26], [3.19, 5.46, 17.94], [1.07, 3.93, 18.21], [3.2, 0.84, 18.74], [1.07, 6.47, 19.14], [3.2, 3.39, 19.67], [1.07, 1.86, 19.9], [3.2, 5.93, 20.63], [1.07, 4.4, 20.9], [3.2, 1.34, 21.34], [1.07, 6.97, 21.78], [3.2, 3.91, 22.4], [1.07, 11.96, 2.08], [3.2, 13.45, 2.35], [1.07, 9.37, 3.14], [3.2, 10.92, 3.31], [1.07, 13.98, 3.85], [3.2, 8.34, 4.3], [1.07, 11.43, 4.79], [3.2, 12.97, 5.06], [1.07, 8.84, 5.76], [3.2, 10.38, 6.0], [1.07, 13.48, 6.54], [3.2, 7.83, 6.94], [1.07, 10.9, 7.46], [3.2, 12.44, 7.68], [1.07, 8.36, 8.42], [3.19, 9.88, 8.71], [1.07, 12.92, 9.11], [3.23, 7.32, 9.59], [1.07, 10.37, 10.17], [3.21, 11.95, 10.32], [1.07, 10.1, 12.84], [3.19, 9.32, 11.46], [1.06, 12.68, 11.62], [3.22, 11.67, 12.74], [3.08, 14.22, 13.28], [1.07, 12.61, 14.01], [3.19, 9.55, 14.28], [1.06, 8.04, 14.55], [3.2, 12.11, 15.34], [1.06, 10.56, 15.55], [3.2, 7.51, 16.05], [1.07, 13.14, 16.5], [3.2, 10.05, 17.01], [1.07, 8.5, 17.26], [3.21, 12.62, 17.94], [1.07, 11.08, 18.22], [3.2, 7.99, 18.74], [1.07, 13.62, 19.15], [3.2, 10.55, 19.67], [1.07, 9.01, 19.9], [3.2, 13.08, 20.63], [1.07, 11.55, 20.91], [3.2, 8.49, 21.34], [1.07, 14.12, 21.78], [3.2, 11.06, 22.4], [1.07, 7.32, 11.53]], "top_of_the_easiest_route_A": [[1.07, 2.71, 0.56], [3.2, 4.31, 0.59], [1.07, 0.13, 0.99], [3.2, 1.68, 1.77], [1.07, 2.33, 22.51], [3.2, 6.45, 23.43], [1.07, 4.99, 23.68], [3.2, 1.66, 23.88], [1.07, 9.87, 0.56], [3.2, 11.46, 0.59], [1.07, 7.28, 0.99], [3.2, 8.84, 1.77], [1.07, 9.48, 22.51], [3.2, 13.6, 23.43], [1.07, 12.14, 23.68], [3.2, 8.81, 23.88], [1.07, 4.8, 2.08], [3.2, 6.29, 2.35], [1.07, 2.22, 3.14], [3.2, 3.77, 3.31], [1.07, 6.83, 3.83], [3.2, 1.2, 4.28], [1.07, 4.27, 4.78], [3.2, 5.82, 5.04], [1.07, 1.7, 5.76], [3.2, 3.23, 6.01], [1.07, 6.33, 6.51], [3.21, 0.69, 6.9], [1.07, 3.76, 7.46], [3.2, 5.28, 7.65], [1.05, 1.22, 8.42], [3.21, 2.72, 8.7], [1.1, 5.83, 9.1], [3.2, 0.12, 9.45], [1.03, 3.28, 10.11], [3.22, 4.76, 10.29], [2.02, 1.32, 11.34], [3.23, 4.47, 12.7], [1.04, 3.04, 12.91], [3.17, 6.98, 13.3], [1.06, 5.5, 14.0], [3.2, 2.4, 14.29], [1.06, 0.92, 14.59], [3.2, 4.95, 15.35], [1.06, 3.42, 15.56], [3.19, 0.35, 16.08], [1.06, 5.99, 16.51], [3.2, 2.88, 17.0], [1.06, 1.35, 17.27], [3.2, 5.47, 17.95], [1.06, 3.93, 18.22], [3.19, 0.84, 18.76], [1.06, 6.46, 19.16], [3.19, 3.39, 19.68], [1.06, 1.86, 19.91], [3.2, 5.93, 20.63], [1.06, 4.4, 20.92], [3.2, 1.34, 21.34], [1.06, 6.97, 21.79], [3.2, 3.91, 22.4], [1.07, 11.96, 2.08], [3.2, 13.45, 2.34], [1.07, 9.38, 3.14], [3.2, 10.92, 3.31], [1.07, 13.99, 3.84], [3.2, 8.34, 4.3], [1.07, 11.43, 4.79], [3.2, 12.97, 5.04], [1.08, 8.86, 5.75], [3.2, 10.39, 6.0], [1.06, 13.48, 6.54], [3.2, 7.83, 6.94], [1.07, 10.91, 7.46], [3.2, 12.43, 7.66], [1.08, 8.39, 8.43], [3.2, 9.9, 8.7], [1.06, 12.92, 9.13], [3.24, 7.28, 9.73], [1.13, 10.39, 10.23], [3.19, 11.99, 10.3], [1.12, 5.47, 11.58], [3.34, 9.2, 11.49], [0.98, 13.58, 11.58], [3.2, 11.68, 12.72], [1.13, 10.14, 12.83], [3.15, 14.13, 13.44], [1.03, 12.62, 13.9], [3.19, 9.55, 14.29], [1.06, 8.07, 14.58], [3.18, 12.1, 15.34], [1.07, 10.56, 15.55], [3.19, 7.51, 16.06], [1.06, 13.14, 16.46], [3.19, 10.04, 17.02], [1.06, 8.51, 17.28], [3.19, 12.62, 17.96], [1.06, 11.08, 18.21], [3.2, 7.99, 18.76], [1.06, 13.62, 19.15], [3.19, 10.54, 19.68], [1.06, 9.02, 19.9], [3.19, 13.08, 20.63], [1.06, 11.55, 20.91], [3.2, 8.49, 21.34], [1.06, 14.12, 21.79], [3.2, 11.06, 22.4], [4.93, 0.8, 11.47]]}, "notes_on_the_results": {"doubts": ["For Sc in place of Ru, with one Ru vacancy, at the boundary: its highest hop along [0001] moves 4 atoms at once, by 9.4 Å in all, in a cell only 8.3 Å wide, so its barrier may depend on that width.", "For Sc as an interstitial, or on a site beside an interstitial Ru atom, at the boundary: in this narrow cell it can travel through its periodic image, by a closed row of displaced atoms or by leaving a part of itself behind, which is no lone defect's route. Such forms, and the hops whose proposed paths do so, were set aside. "]}, "run_times": ["search for forms and paths on the learned potential PET-MAD, 38 runs (95 to 109 atoms): 2 to 2,657 s each on 8 vCPUs (AMD EPYC, Intel Xeon).", "search for forms and paths on the learned potential PET-MAD, 3 runs (107 to 109 atoms): 1,768 to 3,222 s each on 16 vCPUs (AMD EPYC, Intel Xeon).", "force constants on the learned potential PET-MAD, from which DFT's optimiser starts, 27 runs (107 to 109 atoms): 26 to 190 s each on 8 vCPUs (AMD EPYC, Intel Xeon).", "r²SCAN relaxations of forms, paths and saddles in the DFT code, 38 runs (107 to 109 atoms): 11 to 171 s each on one H100.", "r²SCAN single point, with a search for lower electronic states, in the DFT code, 21 runs (107 to 109 atoms): 36 to 49 s each on one H100.", "PBEsol stresses of the perfect crystal, for its lattice, in the DFT code (2 atoms): 13 s on 16 vCPUs (AMD EPYC).", "PBEsol single point, with a search for lower electronic states, in the DFT code, 13 runs (95 to 109 atoms): 238 to 808 s each on 8 vCPUs (AMD EPYC, AMD EPYC 9755, Intel Xeon).", "RPBE stresses of the perfect crystal, for its lattice, in the DFT code (2 atoms): 13 s on 16 vCPUs (AMD EPYC).", "RPBE single point, with a search for lower electronic states, in the DFT code, 13 runs (95 to 109 atoms): 251 to 816 s each on 8 vCPUs (AMD EPYC, AMD EPYC 9755, Intel Xeon).", "r²SCAN relaxations of forms, paths and saddles in the DFT code, 9 runs (95 to 109 atoms): 234 to 2,686 s each on 8 vCPUs (AMD EPYC 9755).", "r²SCAN single point, with a search for lower electronic states, in the DFT code (108 atoms): 37 s on one H200.", "r²SCAN single point, with a search for lower electronic states, in the DFT code, 8 runs (95 to 96 atoms): 676 to 1,503 s each on 8 vCPUs (AMD EPYC, AMD EPYC 9755)."]}